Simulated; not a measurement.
{"series": "Lone atoms going under CoAl(110)", "what_changes": "the guest", "about": "These values are gathered from the members' own records, and the series may have further members that aren't given here. A pair of members is compared in the methods that have both. The methods disagree on it if two put it in opposite orders, each by more than any stated margin, and it's otherwise too close to tell if one is within that margin. Signs are counted likewise. A percentage is null where the mean size is within the margin. Agreement between methods doesn't show that they're right.", "quantities": [{"quantity": "the shallow state's energy over that on the face, in eV", "methods_and_checks": ["Plane-wave PAW DFT in VASP 6.6.1, with its usual datasets at 450 eV. rev-vdW-DF2 made the structures, from the proposals of the learned potential PET-MAD. RPBE, BEEF-vdW and r²SCAN+rVV10 are single points on those, with all lengths scaled to each one's own lattice. The face is an ideal one, in a small cell with no other defect, and energies are electronic unless they say otherwise. The shallow zone is the first 2 to 3 Å under the face, and the deep one the next as many. The values are for one atom going under, while any others stay on the face. Our check against measurements, mostly quoted ones, had only lone atoms in pure metals, with no halogen and only two on a lattice site. It added the interstitials' zero-point energies. For the deepest H's energy against the enthalpy of solution in the bulk, in 14 cases (H), rev-vdW-DF2 was off by a mean 0.11 eV (24% of their mean size), and by 21% in the changes between them, which met our mark. The first figure is 42% in RPBE, 52% in BEEF-vdW and 23% in r²SCAN+rVV10. For the face's state against the deepest, beside the enthalpy of segregation, in 15 cases (C, S, Si and H), rev-vdW-DF2 was off by a mean 0.29 eV (23% of their mean size), and by 56% in the changes between them, which missed our mark. The first figure is 25% in RPBE, 25% in BEEF-vdW and 30% in r²SCAN+rVV10. Those on a lattice site were off by 0.70 eV (50%) and 0.75 eV (79%), against measurements that we had marked beforehand as weak. For the barriers against measured ones, most of which are of diffusion in the bulk and were set beside the inner hop's, in 15 cases (C, H, N and O), rev-vdW-DF2 was off by a mean 0.24 eV (18% of their mean size), and by 34% in the changes between them, which missed our mark. The first figure is 17% in RPBE, 19% in BEEF-vdW and 19% in r²SCAN+rVV10."], "members": [{"member": "B", "note": "The shallow state may be a magnet, as its test with spin gave no usable energy. The shallow state has one of the film's atoms 1.3 Å off its site, so its energy includes that rearrangement. The deep state has a whole plane of the film shifted sideways by 0.3 Å, so its energy may depend on the slab's size.", "rev-vdW-DF2": 0.46, "RPBE": 0.57, "BEEF-vdW": 0.52, "r²SCAN+rVV10": 0.7}, {"member": "C", "note": "The deep state has a whole plane of the film shifted sideways by 0.3 Å, so its energy may depend on the slab's size.", "rev-vdW-DF2": 0.61, "RPBE": 0.79, "BEEF-vdW": 0.76, "r²SCAN+rVV10": 0.9}, {"member": "O", "rev-vdW-DF2": 2.01, "RPBE": 2.3, "BEEF-vdW": 2.27, "r²SCAN+rVV10": 2.3}, {"member": "F", "rev-vdW-DF2": 3.9, "RPBE": 4.14, "BEEF-vdW": 4.11, "r²SCAN+rVV10": 4.3}], "agreement": {"margin": 0.05, "all methods": {"on_each_member's_sign": {"agree": 4, "disagree": 0}, "on_each_pair's_order": {"agree": 6, "disagree": 0}}, "RPBE against rev-vdW-DF2": {"on_each_member's_sign": {"agree": 4, "disagree": 0}, "on_each_pair's_order": {"agree": 6, "disagree": 0}, "mean_difference": 0.205, "mean_absolute_difference_as_percent_of_the_mean_size": 11.7, "mean_absolute_difference_in_changes_between_members_as_percent_of_their_mean_size": 5.1}, "BEEF-vdW against rev-vdW-DF2": {"on_each_member's_sign": {"agree": 4, "disagree": 0}, "on_each_pair's_order": {"agree": 6, "disagree": 0}, "mean_difference": 0.17, "mean_absolute_difference_as_percent_of_the_mean_size": 9.7, "mean_absolute_difference_in_changes_between_members_as_percent_of_their_mean_size": 5.6}, "r²SCAN+rVV10 against rev-vdW-DF2": {"on_each_member's_sign": {"agree": 4, "disagree": 0}, "on_each_pair's_order": {"agree": 6, "disagree": 0}, "mean_difference": 0.305, "mean_absolute_difference_as_percent_of_the_mean_size": 17.5, "mean_absolute_difference_in_changes_between_members_as_percent_of_their_mean_size": 4.1}}}, {"quantity": "the deep state's energy over that on the face, in eV", "methods_and_checks": ["Plane-wave PAW DFT in VASP 6.6.1, with its usual datasets at 450 eV. rev-vdW-DF2 made the structures, from the proposals of the learned potential PET-MAD. RPBE, BEEF-vdW and r²SCAN+rVV10 are single points on those, with all lengths scaled to each one's own lattice. The face is an ideal one, in a small cell with no other defect, and energies are electronic unless they say otherwise. The shallow zone is the first 2 to 3 Å under the face, and the deep one the next as many. The values are for one atom going under, while any others stay on the face. Our check against measurements, mostly quoted ones, had only lone atoms in pure metals, with no halogen and only two on a lattice site. It added the interstitials' zero-point energies. For the deepest H's energy against the enthalpy of solution in the bulk, in 14 cases (H), rev-vdW-DF2 was off by a mean 0.11 eV (24% of their mean size), and by 21% in the changes between them, which met our mark. The first figure is 42% in RPBE, 52% in BEEF-vdW and 23% in r²SCAN+rVV10. For the face's state against the deepest, beside the enthalpy of segregation, in 15 cases (C, S, Si and H), rev-vdW-DF2 was off by a mean 0.29 eV (23% of their mean size), and by 56% in the changes between them, which missed our mark. The first figure is 25% in RPBE, 25% in BEEF-vdW and 30% in r²SCAN+rVV10. Those on a lattice site were off by 0.70 eV (50%) and 0.75 eV (79%), against measurements that we had marked beforehand as weak. For the barriers against measured ones, most of which are of diffusion in the bulk and were set beside the inner hop's, in 15 cases (C, H, N and O), rev-vdW-DF2 was off by a mean 0.24 eV (18% of their mean size), and by 34% in the changes between them, which missed our mark. The first figure is 17% in RPBE, 19% in BEEF-vdW and 19% in r²SCAN+rVV10."], "members": [{"member": "B", "note": "The shallow state may be a magnet, as its test with spin gave no usable energy. The shallow state has one of the film's atoms 1.3 Å off its site, so its energy includes that rearrangement. The deep state has a whole plane of the film shifted sideways by 0.3 Å, so its energy may depend on the slab's size.", "rev-vdW-DF2": 2.39, "RPBE": 2.28, "BEEF-vdW": 2.39, "r²SCAN+rVV10": 3.01}, {"member": "C", "note": "The deep state has a whole plane of the film shifted sideways by 0.3 Å, so its energy may depend on the slab's size.", "rev-vdW-DF2": 2.21, "RPBE": 2.24, "BEEF-vdW": 2.27, "r²SCAN+rVV10": 2.77}, {"member": "O", "rev-vdW-DF2": 2.74, "RPBE": 2.96, "BEEF-vdW": 3.01, "r²SCAN+rVV10": 3.12}, {"member": "F", "rev-vdW-DF2": 4.2, "RPBE": 4.43, "BEEF-vdW": 4.46, "r²SCAN+rVV10": 4.6}], "agreement": {"margin": 0.05, "all methods": {"on_each_member's_sign": {"agree": 4, "disagree": 0}, "on_each_pair's_order": {"agree": 5, "disagree": 0, "too_close_to_tell": 1}}, "RPBE against rev-vdW-DF2": {"on_each_member's_sign": {"agree": 4, "disagree": 0}, "on_each_pair's_order": {"agree": 5, "disagree": 0, "too_close_to_tell": 1}, "mean_difference": 0.0925, "mean_absolute_difference_as_percent_of_the_mean_size": 5.1, "mean_absolute_difference_in_changes_between_members_as_percent_of_their_mean_size": 19.1}, "BEEF-vdW against rev-vdW-DF2": {"on_each_member's_sign": {"agree": 4, "disagree": 0}, "on_each_pair's_order": {"agree": 6, "disagree": 0}, "mean_difference": 0.147, "mean_absolute_difference_as_percent_of_the_mean_size": 5.1, "mean_absolute_difference_in_changes_between_members_as_percent_of_their_mean_size": 16.0}, "r²SCAN+rVV10 against rev-vdW-DF2": {"on_each_member's_sign": {"agree": 4, "disagree": 0}, "on_each_pair's_order": {"agree": 6, "disagree": 0}, "mean_difference": 0.49, "mean_absolute_difference_as_percent_of_the_mean_size": 17.0, "mean_absolute_difference_in_changes_between_members_as_percent_of_their_mean_size": 13.9}}}, {"quantity": "the barrier from the face to the shallow state, in eV", "methods_and_checks": ["Plane-wave PAW DFT in VASP 6.6.1, with its usual datasets at 450 eV. rev-vdW-DF2 made the structures, from the proposals of the learned potential PET-MAD. RPBE, BEEF-vdW and r²SCAN+rVV10 are single points on those, with all lengths scaled to each one's own lattice. The face is an ideal one, in a small cell with no other defect, and energies are electronic unless they say otherwise. The shallow zone is the first 2 to 3 Å under the face, and the deep one the next as many. The values are for one atom going under, while any others stay on the face. Our check against measurements, mostly quoted ones, had only lone atoms in pure metals, with no halogen and only two on a lattice site. It added the interstitials' zero-point energies. For the deepest H's energy against the enthalpy of solution in the bulk, in 14 cases (H), rev-vdW-DF2 was off by a mean 0.11 eV (24% of their mean size), and by 21% in the changes between them, which met our mark. The first figure is 42% in RPBE, 52% in BEEF-vdW and 23% in r²SCAN+rVV10. For the face's state against the deepest, beside the enthalpy of segregation, in 15 cases (C, S, Si and H), rev-vdW-DF2 was off by a mean 0.29 eV (23% of their mean size), and by 56% in the changes between them, which missed our mark. The first figure is 25% in RPBE, 25% in BEEF-vdW and 30% in r²SCAN+rVV10. Those on a lattice site were off by 0.70 eV (50%) and 0.75 eV (79%), against measurements that we had marked beforehand as weak. For the barriers against measured ones, most of which are of diffusion in the bulk and were set beside the inner hop's, in 15 cases (C, H, N and O), rev-vdW-DF2 was off by a mean 0.24 eV (18% of their mean size), and by 34% in the changes between them, which missed our mark. The first figure is 17% in RPBE, 19% in BEEF-vdW and 19% in r²SCAN+rVV10."], "members": [{"member": "B", "note": "The shallow state may be a magnet, as its test with spin gave no usable energy. The shallow state has one of the film's atoms 1.3 Å off its site, so its energy includes that rearrangement. The deep state has a whole plane of the film shifted sideways by 0.3 Å, so its energy may depend on the slab's size.", "rev-vdW-DF2": 1.52, "RPBE": 1.49, "BEEF-vdW": 1.55, "r²SCAN+rVV10": 1.91}, {"member": "C", "note": "The deep state has a whole plane of the film shifted sideways by 0.3 Å, so its energy may depend on the slab's size.", "rev-vdW-DF2": 1.24, "RPBE": 1.32, "BEEF-vdW": 1.29, "r²SCAN+rVV10": 1.48}, {"member": "F", "rev-vdW-DF2": 3.94, "RPBE": 4.18, "BEEF-vdW": 4.12, "r²SCAN+rVV10": 4.39}], "agreement": {"margin": 0.05, "all methods": {"on_each_member's_sign": {"agree": 3, "disagree": 0}, "on_each_pair's_order": {"agree": 3, "disagree": 0}}, "RPBE against rev-vdW-DF2": {"on_each_member's_sign": {"agree": 3, "disagree": 0}, "on_each_pair's_order": {"agree": 3, "disagree": 0}, "mean_difference": 0.0967, "mean_absolute_difference_as_percent_of_the_mean_size": 5.2, "mean_absolute_difference_in_changes_between_members_as_percent_of_their_mean_size": 10.0}, "BEEF-vdW against rev-vdW-DF2": {"on_each_member's_sign": {"agree": 3, "disagree": 0}, "on_each_pair's_order": {"agree": 3, "disagree": 0}, "mean_difference": 0.0867, "mean_absolute_difference_as_percent_of_the_mean_size": 3.9, "mean_absolute_difference_in_changes_between_members_as_percent_of_their_mean_size": 5.6}, "r²SCAN+rVV10 against rev-vdW-DF2": {"on_each_member's_sign": {"agree": 3, "disagree": 0}, "on_each_pair's_order": {"agree": 3, "disagree": 0}, "mean_difference": 0.36, "mean_absolute_difference_as_percent_of_the_mean_size": 16.1, "mean_absolute_difference_in_changes_between_members_as_percent_of_their_mean_size": 7.8}}}, {"quantity": "the barrier from the shallow state to the deep state, in eV", "methods_and_checks": ["Plane-wave PAW DFT in VASP 6.6.1, with its usual datasets at 450 eV. rev-vdW-DF2 made the structures, from the proposals of the learned potential PET-MAD. RPBE, BEEF-vdW and r²SCAN+rVV10 are single points on those, with all lengths scaled to each one's own lattice. The face is an ideal one, in a small cell with no other defect, and energies are electronic unless they say otherwise. The shallow zone is the first 2 to 3 Å under the face, and the deep one the next as many. The values are for one atom going under, while any others stay on the face. Our check against measurements, mostly quoted ones, had only lone atoms in pure metals, with no halogen and only two on a lattice site. It added the interstitials' zero-point energies. For the deepest H's energy against the enthalpy of solution in the bulk, in 14 cases (H), rev-vdW-DF2 was off by a mean 0.11 eV (24% of their mean size), and by 21% in the changes between them, which met our mark. The first figure is 42% in RPBE, 52% in BEEF-vdW and 23% in r²SCAN+rVV10. For the face's state against the deepest, beside the enthalpy of segregation, in 15 cases (C, S, Si and H), rev-vdW-DF2 was off by a mean 0.29 eV (23% of their mean size), and by 56% in the changes between them, which missed our mark. The first figure is 25% in RPBE, 25% in BEEF-vdW and 30% in r²SCAN+rVV10. Those on a lattice site were off by 0.70 eV (50%) and 0.75 eV (79%), against measurements that we had marked beforehand as weak. For the barriers against measured ones, most of which are of diffusion in the bulk and were set beside the inner hop's, in 15 cases (C, H, N and O), rev-vdW-DF2 was off by a mean 0.24 eV (18% of their mean size), and by 34% in the changes between them, which missed our mark. The first figure is 17% in RPBE, 19% in BEEF-vdW and 19% in r²SCAN+rVV10."], "members": [{"member": "C", "note": "The deep state has a whole plane of the film shifted sideways by 0.3 Å, so its energy may depend on the slab's size.", "rev-vdW-DF2": 2.34, "RPBE": 2.16, "BEEF-vdW": 2.21, "r²SCAN+rVV10": 2.62}, {"member": "O", "rev-vdW-DF2": 0.75, "RPBE": 0.67, "BEEF-vdW": 0.76, "r²SCAN+rVV10": 0.82}], "agreement": {"margin": 0.05, "all methods": {"on_each_member's_sign": {"agree": 2, "disagree": 0}, "on_each_pair's_order": {"agree": 1, "disagree": 0}}, "RPBE against rev-vdW-DF2": {"on_each_member's_sign": {"agree": 2, "disagree": 0}, "on_each_pair's_order": {"agree": 1, "disagree": 0}, "mean_difference": -0.13, "mean_absolute_difference_as_percent_of_the_mean_size": 8.4, "mean_absolute_difference_in_changes_between_members_as_percent_of_their_mean_size": 6.3}, "BEEF-vdW against rev-vdW-DF2": {"on_each_member's_sign": {"agree": 2, "disagree": 0}, "on_each_pair's_order": {"agree": 1, "disagree": 0}, "mean_difference": -0.06, "mean_absolute_difference_as_percent_of_the_mean_size": 4.5, "mean_absolute_difference_in_changes_between_members_as_percent_of_their_mean_size": 8.8}, "r²SCAN+rVV10 against rev-vdW-DF2": {"on_each_member's_sign": {"agree": 2, "disagree": 0}, "on_each_pair's_order": {"agree": 1, "disagree": 0}, "mean_difference": 0.175, "mean_absolute_difference_as_percent_of_the_mean_size": 11.3, "mean_absolute_difference_in_changes_between_members_as_percent_of_their_mean_size": 13.2}}}]}